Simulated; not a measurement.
{"formula": "GdPtSbO6", "space_group": "P312", "property": "Mössbauer parameters", "of": {"nucleus": "155Gd"}, "method": {"name": "r²SCAN", "program": "dft", "known_error": "In our tests its isomer shifts missed 17 measured ones by 0.02 mm/s on average, of a range of 0.7."}, "notes": ["The parameters are for atoms at rest. Velocities are for the γ ray of 86.5 keV. The coupling is eQVzz, for the ground level's tabulated quadrupole moment Q of +1270 mb (Stone, IAEA, INDC(NDS)-0833, 2021).", "The isomer shift is against a source in SmPd₃, from the density at the nucleus by a straight line that is fitted to the measured shifts of 17 sites. Thirteen of those sites are in closely related silicides, and none is in an oxide. In our tests on three metals, Vzz was 0.4 to 1.6 times the measured one.", "Spin–orbit coupling is left out, which can move the gradients at and beside Gd, Pt and Sb. In our tests it moved some heavy elements' by next to nothing, and Bi's in Bi₂Se₃ by over half.", "The gradients are those of the magnetic state, whose order, uneven filling of the orbitals or slight distortion can give a site a gradient or an asymmetry that the structure's symmetry forbids.", "The remaining notes are on the crystal's structure and ground state.", "The gap in r²SCAN is typically 20 to 30% too narrow, by our tests.", "r²SCAN can choose the wrong magnetic order, or give one to a crystal that really has none."], "caution": "The crystal's structure or ground state is in some doubt; see the notes after the results.", "structure": {"cell": {"a": 5.243, "c": 4.937}, "sites": [["Gd", "1a", 0, 0, 0], ["Pt", "1d", "1/3", "2/3", 0.5], ["Sb", "1f", "2/3", "1/3", 0.5], ["O", "6l", 0.3595, 0.0027, 0.2804]], "relaxed_in": "r²SCAN", "starting_structure": "a guess, made by putting other elements into another crystal's structure, and relaxing or resizing it with learned potentials"}, "values": {"sites": {"Gd": {"isomer_shift_mm_per_s": 0.54, "quadrupole_coupling_mm_per_s": -3.93, "Vzz_1e21_V_per_m2": -8.92, "asymmetry": 0, "Vzz_axis": "along c"}}}, "ground_state": {"method": "r²SCAN", "program": "dft", "energy_above_hull_meV_per_atom": 0, "magnetic_order": "ferromagnetic", "kind_of_order_is_decided_in_this_method": false}, "notes_on_the_results": {"notes": ["No hyperfine field is given, since in our tests at Eu and Gd its contact part was 3 to 8 times the whole measured field.", "The remaining notes are on the crystal's structure and ground state.", "The magnetic order is undecided, since the lowest states are too close to rank with confidence.", "The gap depends on the order: in r²SCAN and on the same k-points, another state, with opposed spins and no net moment, has a gap that is 0.06 eV wider."]}, "run_times": {"this_property": ["r²SCAN single point with electric field gradients (9 atoms, 384 k-points, spin-polarised): 2.5 min on 4 vCPUs (Intel Xeon)."]}}